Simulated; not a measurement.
{"formula": "BeSnP2", "space_group": "I-42d", "property": "spin–orbit splittings at the band edges", "method": {"name": "r²SCAN with spin–orbit coupling", "program": "dft", "known_error": "In our tests on 11 semiconductors with no atom heavier than tellurium, r²SCAN's split-off energies were typically 5% under the measured ones (in Carrier and Wei, arXiv:cond-mat/0403409), while its gaps are usually too narrow, and its spin splittings have had only one test against measurement (Sakano et al., arXiv:1205.3005)."}, "notes": ["The bands, and so the gap, were made self-consistent with spin–orbit coupling, with no atom moved.", "Coordinates of k are in the reciprocal axes of the conventional cell.", "The remaining notes are on the crystal's structure and ground state.", "The gap in r²SCAN is typically 20 to 30% too narrow, by our tests."], "values": {"r²SCAN_gap_without_the_coupling_eV": 1.21, "r²SCAN_gap_with_the_coupling_eV": 1.18, "valence_top_at": "Γ", "conduction_bottom_at": "near k = (0, 0, 0.67)", "valence_split_off_energy_eV": 0.097, "valence_spin_splitting_meV": 0, "valence_spin_splitting_coefficient_α_eV_Å": "under 0.05", "conduction_spin_splitting_meV": 0}, "structure": {"cell": {"a": 5.407, "c": 10.874}, "sites": [["Be", "4a", 0, 0, 0], ["Sn", "4b", 0, 0, 0.5], ["P", "8d", 0.1987, 0.25, 0.125]], "relaxed_in": "r²SCAN", "starting_structure": "a calculated one from the Materials Project"}, "ground_state": {"method": "r²SCAN", "program": "dft", "energy_above_hull_meV_per_atom": 5, "magnetic_order": "none"}, "notes_on_the_results": {"notes": ["Without the coupling, the valence edge at Γ has three levels within 119 meV. With it, the second pair of levels there lies 49 meV lower than the first, and the third 171 meV lower. That fits one threefold level which the crystal field has split, with a split-off energy of 97 meV, though the levels' orbitals weren't examined.", "Without the coupling, the conduction edge isn't a threefold level that lies clear of the other bands, so it gets no split-off energy.", "Spins at the valence edge: the band's two branches lie within 1 meV of each other. Near Γ they have no splitting that is linear in k, or one with a coefficient under 0.05 eV Å.", "Spins at the conduction edge: the band's two branches lie within 1 meV of each other. The edge lies 0.193 Å⁻¹ from the zone-boundary point k = (0, 0, 1), where time reversal makes them meet, and 143 meV lower than the band there. That is more than the splitting, so the edge has been moved by something else, and no Rashba coefficient describes it."]}, "run_times": {"this_property": ["r²SCAN+SOC single point with band energies (8 atoms, 75 k-points, with a search for the band edges): 40 s on 16 vCPUs (AMD EPYC)."]}}